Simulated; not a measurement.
{"subject": "Diffusion of Rh along the coincidence interface of Cu(111) with N-terminated WC-type TaN(0001)", "series": ["Solutes and the host's own atoms diffusing along the coincidence interface of Cu(111) with N-terminated WC-type TaN(0001), in which the moving element changes", "Diffusion of Rh along interfaces of Cu (fcc), in which the liner or cap changes"], "method": "Plane-wave PAW r²SCAN, at a cutoff of 510 eV, with no spin–orbit coupling, zero-point energy, tunnelling or entropy. The periodic cell has 147 sites and one defect, 8.8 Å from its images. Its size is fixed, as are the atoms at its second interface, 14.0 Å away through the Cu and 9.9 Å on the other side. The perfect crystal's cell has 108 sites, and meshes that are about as dense. A learned potential proposed the defect's forms and the hops between them, some of several atoms at once, from 4.5 Å into the Cu, where heights are negative, to 1.0 Å beyond the interface. The guest wasn't tried on the sites of the TaN or inside that, where it may lie lower. An optimiser of ours then relaxed on r²SCAN's forces the forms that might be lowest, and the forms and saddles of the lowest routes, aiming at 0.03 eV/Å, on 6 k-points and with a Gaussian smearing of 0.25 eV. Those runs had no spin. It passed by those of the host's hops that the potential, corrected by the case's DFT results, put about 0.3 eV or more under their route's top. Hops in which atoms pass from site to site in a ring round the cell were left out. Each relaxed hop was traced from end to end, in steps that move no atom by more than about 1 Å, so a short one may have no points but its ends and its top. No frequencies were calculated. Each energy is a single point on 35 k-points, with a search for lower electronic states, extrapolated from a smearing of 0.15 eV. There the program solves a few k-points and interpolates to the rest, and the search's trials take a coarser mesh. The other methods are such single points on r²SCAN's deciding structures, on 35 k-points, scaled to their own volume of Cu: PBEsol (480 eV, lengths × 0.9964) and RPBE (480 eV, lengths × 1.0269). Lengths, charges and moments are r²SCAN's. A route is a chain of hops that carries Rh on without end, at least partly along the named direction, and its migration barrier is its highest point over that defect's lowest form. A guest and its vacancy or extra atom travel together, within about half the cell's width, so routes on which they part are left out. Each activation energy counts from the lowest state in its own cell, so where the interface binds the mover it can have a higher one than the crystal and still carry more. An activation energy adds the cost of forming that defect from the lowest state of Rh in the same cell, with the host's atoms taken from or given to the perfect crystal.", "known_errors": "In random cases without a gap, a second search, twice as hard and on another potential, changed the easiest direction's value by 0.03 eV on average (2% of the mean value), and by over 0.1 eV in 4 of 32, and the other direction's by 0.02 eV on average (1% of the mean value), and by over 0.1 eV in 3 of 32. In tests, mostly of metals' grain boundaries, a new search in a cell of about twice the area changed the easiest direction's value by 0.15 eV on average (8% of the mean value), and by over 0.1 eV in 7 of 12, and the other direction's by 0.13 eV on average (6% of the mean value), and by over 0.1 eV in 3 of 11. One ordered boundary or interface at 0 K isn't a real one, which is more disordered and has many routes.", "lab_check": "This sort missed its lab check, of activation energies along wires' interfaces. Differences between liners or caps were off by 0.39 eV, or 128% of their measured size. Real liners and caps are often amorphous, and ours are crystals.", "clean_interface": {"method": "r²SCAN", "surface_cells_of_wire_and_partner": [4, 3], "angle_between_their_shortest_lattice_vectors_deg": 30.0, "wire_strain_percent": 0, "partner_principal_strains_percent": [-0.6, -0.6], "wire_thickness_A": 14.0, "partner_thickness_A": 9.9, "wire_atoms_in_a_full_layer": 12, "wire_atoms_added_at_the_interface": 0, "wires_outer_layers": [{"atoms": 12, "spacing_from_the_partners_first_layer_A": 1.65}], "pairs_across_the_interface": {"Cu-N": {"shortest_A": 1.88, "within_2.44_A": {"pairs_per_nm2": 31.6, "mean_A": 2.1}}, "Cu-Ta": {"shortest_A": 2.92, "within_3.62_A": {"pairs_per_nm2": 40.6, "mean_A": 3.34}}}, "work_of_parting_one_layer_within_the_wire_J_m2": 3.32, "found_by": "learned potentials' searches over translations and the number of the wire's atoms, with the lowest forms relaxed in r²SCAN. The orientation and termination were chosen, and the interface was kept sharp."}, "in_the_perfect_crystal": [{"defect": "Rh on a site", "searched": {"PET-MAD": {"starts": 5, "forms": 1}, "r²SCAN": {"forms": 1}}, "forms": [{"form": "A", "Rh": {"neighbours_A": {"Cu": [2.56, 2.56, 2.56, 2.56, 2.56, 2.56, 2.56, 2.56, 2.56, 2.56, 2.56, 2.56]}, "next_atom_beyond_those_A": 3.58, "Voronoi_volume_A3": 11.9, "from_the_nearest_Cu_site_A": 0.0, "Bader_charge_e": -0.43}, "over_the_lowest_form_eV": {"r²SCAN": 0.0}}], "lowest_form_over_the_lowest_state_of_Rh_here_eV": {"r²SCAN": 0.0, "PBEsol": 0.0, "RPBE": 0.0}}, {"defect": "Rh in place of Cu, with one Cu vacancy", "searched": {"PET-MAD": {"starts": 20, "forms": 6, "paths": 9}, "r²SCAN": {"forms": 6, "paths": 1}}, "forms": [{"form": "A", "Rh": {"neighbours_A": {"Cu": [2.55, 2.55, 2.55, 2.55, 2.55, 2.55, 2.55, 2.55, 2.56, 2.56, 2.56, 2.56]}, "next_atom_beyond_those_A": 3.57, "Voronoi_volume_A3": 11.8, "from_the_nearest_Cu_site_A": 0.01, "Bader_charge_e": -0.44}, "emptiest_Cu_site_before_it_was_emptied": {"neighbours_A": {"Cu": [2.53, 2.53, 2.53, 2.53, 2.53, 2.53, 2.53, 2.53, 2.53, 2.53, 2.53, 2.53]}, "next_atom_beyond_those_A": 3.58, "Voronoi_volume_A3": 11.4}, "nearest_atom_to_that_site_now_A": 2.5, "Rh_to_that_A": 3.57, "over_the_lowest_form_eV": {"r²SCAN": 0.0}}, {"form": "B", "Rh": {"neighbours_A": {"Cu": [2.55, 2.55, 2.56, 2.56, 2.56, 2.56, 2.56, 2.56, 2.56, 2.56, 2.56, 2.56]}, "next_atom_beyond_those_A": 3.56, "Voronoi_volume_A3": 11.9, "from_the_nearest_Cu_site_A": 0.01, "Bader_charge_e": -0.43}, "emptiest_Cu_site_before_it_was_emptied": {"neighbours_A": {"Cu": [2.53, 2.53, 2.53, 2.53, 2.53, 2.53, 2.53, 2.53, 2.53, 2.53, 2.53, 2.53]}, "next_atom_beyond_those_A": 3.58, "Voronoi_volume_A3": 11.4}, "nearest_atom_to_that_site_now_A": 2.49, "Rh_to_that_A": 5.65, "over_the_lowest_form_eV": {"r²SCAN": 0.03}}, {"form": "C", "Rh": {"neighbours_A": {"Cu": [2.55, 2.55, 2.55, 2.56, 2.56, 2.56, 2.56, 2.56, 2.56, 2.56, 2.56, 2.59]}, "next_atom_beyond_those_A": 3.57, "Voronoi_volume_A3": 11.9, "from_the_nearest_Cu_site_A": 0.01, "Bader_charge_e": -0.42}, "emptiest_Cu_site_before_it_was_emptied": {"neighbours_A": {"Cu": [2.53, 2.53, 2.53, 2.53, 2.53, 2.53, 2.53, 2.53, 2.53, 2.53, 2.53, 2.53]}, "next_atom_beyond_those_A": 3.58, "Voronoi_volume_A3": 11.4}, "nearest_atom_to_that_site_now_A": 2.46, "Rh_to_that_A": 5.05, "over_the_lowest_form_eV": {"r²SCAN": 0.06}}, {"form": "D", "Rh": {"neighbours_A": {"Cu": [2.52, 2.53, 2.53, 2.53, 2.55, 2.55, 2.58, 2.58, 2.58, 2.58, 2.58]}, "next_atom_beyond_those_A": 3.5, "Voronoi_volume_A3": 12.8, "from_the_nearest_Cu_site_A": 0.06, "Bader_charge_e": -0.41}, "emptiest_Cu_site_before_it_was_emptied": {"neighbours_A": {"Cu": [2.53, 2.53, 2.53, 2.53, 2.53, 2.53, 2.53, 2.53, 2.53, 2.53, 2.53, 2.53]}, "next_atom_beyond_those_A": 3.58, "Voronoi_volume_A3": 11.4}, "nearest_atom_to_that_site_now_A": 2.47, "Rh_to_that_A": 2.47, "over_the_lowest_form_eV": {"r²SCAN": 0.07}}], "lowest_form_over_the_lowest_state_of_Rh_here_eV": {"r²SCAN": 1.14, "PBEsol": 1.24, "RPBE": 0.98}, "main_hops": [{"hop": 1, "between_forms": ["D", "D"], "atoms_that_move_A": [["Rh", 2.41]], "Rh_at_the_top": {"neighbours_A": {"Cu": [2.41, 2.41, 2.41, 2.41, 2.72, 2.73, 2.73, 2.73]}, "next_atom_beyond_those_A": 3.28, "Voronoi_volume_A3": 14.8, "Bader_charge_e": -0.29}, "top_over_its_two_ends_eV": {"r²SCAN": [1.18, 1.18]}, "top_over_the_lowest_form_eV": {"r²SCAN": 1.25}}], "lowest_route_in_any_direction": {"hops_in_a_repeat": 5, "repeat_A": 2.53, "highest_hop": 1, "migration_barrier_eV": {"r²SCAN": 1.25, "PBEsol": 1.26, "RPBE": 1.13}}}, {"defect": "Rh as an interstitial, or on a site beside an interstitial Cu atom", "not_calculated": "The learned potential put this defect's forms, and any routes that it found, over 1 eV above another's."}], "at_the_interface": [{"defect": "Rh on a site", "searched": {"PET-MAD": {"starts": 20, "forms": 4}, "r²SCAN": {"forms": 2}}, "forms": [{"form": "A", "Rh": {"height_A": -2.84, "neighbours_A": {"Cu": [2.55, 2.55, 2.55, 2.56, 2.56, 2.56, 2.57, 2.57, 2.57, 2.59, 2.59, 2.59]}, "next_atom_beyond_those_A": 3.45, "Voronoi_volume_A3": 12.0, "from_the_nearest_Cu_site_A": 0.0, "Bader_charge_e": -0.41}, "over_the_lowest_form_eV": {"r²SCAN": 0.0}}, {"form": "B", "Rh": {"height_A": -2.93, "neighbours_A": {"Cu": [2.47, 2.52, 2.53, 2.54, 2.54, 2.55, 2.55, 2.58, 2.58, 2.58, 2.6, 2.64]}, "next_atom_beyond_those_A": 3.52, "Voronoi_volume_A3": 11.8, "from_the_nearest_Cu_site_A": 0.03, "Bader_charge_e": -0.42}, "over_the_lowest_form_eV": {"r²SCAN": 0.1}}], "lowest_form_over_the_lowest_state_of_Rh_here_eV": {"r²SCAN": 0.0, "PBEsol": 0.0, "RPBE": 0.0}}, {"defect": "Rh in place of Cu, with one Cu vacancy", "searched": {"PET-MAD": {"starts": 96, "forms": 64, "paths": 96}, "r²SCAN": {"forms": 16, "paths": 5, "further_tops_looked_at": 3}}, "forms": [{"form": "A", "Rh": {"height_A": -2.8, "neighbours_A": {"Cu": [2.55, 2.56, 2.56, 2.56, 2.57, 2.57, 2.57, 2.58, 2.58, 2.59, 2.6, 2.61]}, "next_atom_beyond_those_A": 3.42, "Voronoi_volume_A3": 12.1, "from_the_nearest_Cu_site_A": 0.06, "Bader_charge_e": -0.41}, "emptiest_Cu_site_before_it_was_emptied": {"height_A": -0.77, "neighbours_A": {"N": [2.13, 2.14]}, "next_atom_beyond_those_A": 2.48, "Voronoi_volume_A3": 10.9}, "nearest_atom_to_that_site_now_A": 2.17, "Rh_to_that_A": 4.3, "over_the_lowest_form_eV": {"r²SCAN": 0.0}}, {"form": "B", "Rh": {"height_A": -2.9, "neighbours_A": {"Cu": [2.46, 2.52, 2.53, 2.54, 2.55, 2.55, 2.56, 2.57, 2.58, 2.58, 2.6, 2.64]}, "next_atom_beyond_those_A": 3.52, "Voronoi_volume_A3": 11.8, "from_the_nearest_Cu_site_A": 0.03, "Bader_charge_e": -0.43}, "emptiest_Cu_site_before_it_was_emptied": {"height_A": -0.77, "neighbours_A": {"N": [2.13, 2.14]}, "next_atom_beyond_those_A": 2.48, "Voronoi_volume_A3": 10.9}, "nearest_atom_to_that_site_now_A": 2.17, "Rh_to_that_A": 3.69, "over_the_lowest_form_eV": {"r²SCAN": 0.09}}, {"form": "C", "Rh": {"height_A": -2.9, "neighbours_A": {"Cu": [2.48, 2.54, 2.54, 2.54, 2.55, 2.55, 2.56, 2.57, 2.58, 2.59, 2.59, 2.64]}, "next_atom_beyond_those_A": 3.53, "Voronoi_volume_A3": 11.9, "from_the_nearest_Cu_site_A": 0.04, "Bader_charge_e": -0.41}, "emptiest_Cu_site_before_it_was_emptied": {"height_A": -0.77, "neighbours_A": {"N": [2.13, 2.14]}, "next_atom_beyond_those_A": 2.48, "Voronoi_volume_A3": 10.9}, "nearest_atom_to_that_site_now_A": 2.17, "Rh_to_that_A": 4.34, "over_the_lowest_form_eV": {"r²SCAN": 0.1}}, {"form": "D", "Rh": {"height_A": -0.72, "neighbours_A": {"N": [2.08, 2.12]}, "next_atom_beyond_those_A": 2.52, "Voronoi_volume_A3": 11.6, "from_the_nearest_Cu_site_A": 0.1, "Bader_charge_e": 0.11}, "emptiest_Cu_site_before_it_was_emptied": {"height_A": -0.77, "neighbours_A": {"N": [2.13, 2.14]}, "next_atom_beyond_those_A": 2.48, "Voronoi_volume_A3": 10.9}, "nearest_atom_to_that_site_now_A": 2.16, "Rh_to_that_A": 2.55, "over_the_lowest_form_eV": {"r²SCAN": 0.22}}, {"form": "E", "Rh": {"height_A": -0.73, "neighbours_A": {"N": [2.11, 2.12]}, "next_atom_beyond_those_A": 2.47, "Voronoi_volume_A3": 11.9, "from_the_nearest_Cu_site_A": 0.07, "Bader_charge_e": 0.12}, "emptiest_Cu_site_before_it_was_emptied": {"height_A": -0.77, "neighbours_A": {"N": [2.13, 2.14]}, "next_atom_beyond_those_A": 2.48, "Voronoi_volume_A3": 10.9}, "nearest_atom_to_that_site_now_A": 2.16, "Rh_to_that_A": 2.5, "over_the_lowest_form_eV": {"r²SCAN": 0.27}}], "lowest_form_over_the_lowest_state_of_Rh_here_eV": {"r²SCAN": 0.4, "PBEsol": 0.5, "RPBE": 0.23}, "main_hops": [{"hop": 1, "between_forms": ["D", "E"], "atoms_that_move_A": [["Rh", 2.52]], "Rh_at_the_top": {"height_A": -0.98, "neighbours_A": {"N": [1.93]}, "next_atom_beyond_those_A": 2.37, "Voronoi_volume_A3": 13.8, "Bader_charge_e": 0.06}, "top_over_its_two_ends_eV": {"r²SCAN": [1.02, 0.97]}, "top_over_the_lowest_form_eV": {"r²SCAN": 1.24}}], "lowest_route_along_[-101]": {"hops_in_a_repeat": 11, "repeat_A": {"[-101]": 2.53, "[1-21]": 4.38}, "highest_hop": 1, "migration_barrier_eV": {"r²SCAN": 1.24, "PBEsol": 1.27, "RPBE": 0.93}}, "lowest_route_along_[1-21]": {"hops_in_a_repeat": 11, "repeat_A": {"[-101]": 2.53, "[1-21]": 4.38}, "highest_hop": 1, "migration_barrier_eV": {"r²SCAN": 1.24, "PBEsol": 1.27, "RPBE": 0.93}}}, {"defect": "Rh as an interstitial, or on a site beside an interstitial Cu atom", "not_calculated": "The learned potential put this defect's forms, and any routes that it found, over 1 eV above another's."}], "result": {"in the perfect crystal": {"carried_in_r²SCAN_by": "Rh in place of Cu, with one Cu vacancy", "activation_energy_eV": {"r²SCAN": 2.38, "PBEsol": 2.5, "RPBE": 2.11}}, "along [-101]": {"carried_in_r²SCAN_by": "Rh in place of Cu, with one Cu vacancy", "activation_energy_eV": {"r²SCAN": 1.64, "PBEsol": 1.77, "RPBE": 1.16}}, "along [1-21]": {"carried_in_r²SCAN_by": "Rh in place of Cu, with one Cu vacancy", "activation_energy_eV": {"r²SCAN": 1.64, "PBEsol": 1.77, "RPBE": 1.16}}, "segregation_energy_eV_negative_if_bound": {"r²SCAN": 0.02, "PBEsol": 0.02, "RPBE": 0.01}, "easiest_top_over_the_lowest_state_in_the_perfect_crystal_eV": {"r²SCAN": 1.66, "PBEsol": 1.78, "RPBE": 1.16}, "easiest_direction_less_the_perfect_crystal_eV": {"r²SCAN": -0.74, "PBEsol": -0.73, "RPBE": -0.96}, "agreement": "The methods agree on the sign. In r²SCAN, PBEsol and RPBE the activation energy is lower along the interface. They span 0.23 eV, or 24% of the largest.", "with_the_segregation_energy_counted": {"about": "That difference plus the segregation energy is the change in the activation energy of the flux of Rh, while it's dilute and in equilibrium with the perfect crystal. A strongly bound one soon fills its sites, and then gains less.", "easiest_direction_less_the_perfect_crystal_eV": {"r²SCAN": -0.72, "PBEsol": -0.71, "RPBE": -0.95}, "agreement": "The methods agree on the sign. In r²SCAN, PBEsol and RPBE that flux has a lower activation energy along the interface. They span 0.24 eV, or 25% of the largest."}, "log10_rates": {"about": "The common logarithm of (kT/h) exp(−E/kT), per second, with that activation energy as E. The prefactor is assumed, and entropies and correlation are left out, so it may be off by a few powers of ten.", "at_100_C": {"easiest direction": {"r²SCAN": -9.3, "PBEsol": -11.0, "RPBE": -2.8, "spread": 8.2}, "perfect crystal": {"r²SCAN": -19.3, "PBEsol": -20.9, "RPBE": -15.6, "spread": 5.3}}, "at_400_C": {"easiest direction": {"r²SCAN": 0.9, "PBEsol": -0.1, "RPBE": 4.5, "spread": 4.6}, "perfect crystal": {"r²SCAN": -4.7, "PBEsol": -5.6, "RPBE": -2.7, "spread": 2.9}}}}, "structures": {"of": "Rh in place of Cu, with one Cu vacancy, at the interface, relaxed in r²SCAN", "cell_A": [[7.5849, 4.3791, 0.0], [-7.5849, 4.3791, 0.0], [0.0, 0.0, 23.9352]], "interface_at_z_A": 11.97, "symbols": "Ta Ta Ta N N N Ta Ta Ta N N N Ta Ta Ta N N N Cu Cu Cu Cu Cu Cu Cu Cu Cu Cu Cu Cu N N N Ta Ta Ta N N N Ta Ta Ta N N N N N N Ta Ta Ta N N N Ta Ta Ta N N N N N N Ta Ta Ta N N N Ta Ta Ta N N N Cu Cu Cu Cu Cu Cu Cu Cu Cu Cu Cu Cu Cu Cu Cu Cu Cu Cu Cu Cu Cu Cu Cu Cu Cu Cu Cu Cu Cu Cu Cu Cu Cu Cu Cu Cu Cu Cu Cu Cu Cu Cu Cu Cu Cu Cu Cu Cu Cu Cu Cu Cu Cu Cu Cu Cu Cu Cu Cu Cu Cu Cu Cu Cu Cu Cu Cu Cu Cu Cu Rh", "lowest_form_A": [[-1.68, 2.92, 19.83], [3.37, 0.01, 19.83], [0.84, 1.46, 19.83], [1.68, 2.92, 20.98], [1.68, 0.0, 21.09], [-0.84, 1.46, 21.1], [-4.21, 7.3, 19.83], [0.84, 4.39, 19.83], [-1.69, 5.84, 19.83], [-0.84, 7.3, 20.98], [-0.84, 4.38, 21.09], [-3.37, 5.84, 21.1], [0.85, 7.3, 19.83], [5.9, 4.39, 19.83], [3.37, 5.84, 19.83], [4.21, 7.3, 20.98], [4.21, 4.38, 21.09], [1.68, 5.84, 21.1], [1.68, 2.92, 22.86], [2.97, 0.68, 22.65], [0.45, 0.78, 22.65], [-0.9, 2.92, 22.65], [-0.84, 7.3, 22.86], [0.45, 5.06, 22.65], [-2.08, 5.16, 22.65], [-3.43, 7.3, 22.65], [4.21, 7.3, 22.86], [5.5, 5.06, 22.65], [2.98, 5.16, 22.65], [1.63, 7.3, 22.65], [1.69, 2.92, 12.86], [1.68, 0.01, 12.75], [-0.84, 1.46, 12.78], [-1.68, 2.92, 14.02], [3.37, 0.01, 14.02], [0.85, 1.46, 14.02], [1.69, 2.92, 15.5], [1.69, -0.0, 15.5], [-0.84, 1.46, 15.51], [3.37, 2.92, 16.92], [3.37, 0.0, 16.92], [0.84, 1.46, 16.92], [1.68, 2.92, 18.34], [1.68, 0.0, 18.34], [-0.84, 1.46, 18.34], [-0.84, 7.3, 12.86], [-0.87, 4.36, 12.76], [-3.37, 5.85, 12.76], [-4.21, 7.3, 14.02], [0.84, 4.4, 13.97], [-1.68, 5.83, 14.0], [-0.84, 7.3, 15.51], [-0.84, 4.38, 15.5], [-3.37, 5.84, 15.5], [0.84, 7.3, 16.92], [0.84, 4.38, 16.91], [-1.68, 5.84, 16.92], [-0.84, 7.3, 18.34], [-0.84, 4.38, 18.34], [-3.37, 5.84, 18.34], [4.22, 7.3, 12.88], [4.22, 4.38, 12.76], [1.72, 5.85, 12.77], [0.85, 7.3, 14.0], [5.9, 4.38, 14.02], [3.37, 5.83, 14.02], [4.21, 7.3, 15.52], [4.22, 4.38, 15.5], [1.69, 5.84, 15.5], [5.9, 7.3, 16.92], [5.9, 4.38, 16.92], [3.37, 5.84, 16.92], [4.21, 7.3, 18.34], [4.21, 4.38, 18.34], [1.68, 5.84, 18.34], [2.95, 2.17, 0.84], [4.22, 0.02, 0.84], [1.68, 0.01, 0.78], [0.4, 2.2, 0.84], [-0.85, 1.48, 2.91], [-2.11, 3.66, 2.89], [0.41, 3.67, 2.89], [1.68, 1.47, 2.89], [0.42, 0.75, 4.96], [-0.85, 2.94, 4.96], [1.68, 2.94, 4.96], [2.94, 0.76, 4.96], [1.68, 0.04, 7.02], [0.42, 2.22, 7.01], [2.95, 2.22, 7.04], [4.2, 0.04, 7.04], [0.4, 3.72, 9.06], [1.71, 1.49, 9.1], [-2.12, 3.73, 9.09], [1.62, 3.0, 10.99], [2.99, 0.69, 11.21], [0.46, 0.8, 11.25], [-0.86, 3.05, 11.24], [0.42, 6.56, 0.84], [1.7, 4.4, 0.84], [-0.85, 4.39, 0.78], [-2.13, 6.58, 0.84], [-3.38, 5.85, 2.91], [-4.64, 8.04, 2.88], [-2.12, 8.05, 2.89], [-0.86, 5.85, 2.89], [-2.12, 5.13, 4.96], [-3.38, 7.33, 4.96], [-0.85, 7.32, 4.96], [0.41, 5.13, 4.96], [-0.85, 4.41, 7.01], [-2.12, 6.59, 7.02], [0.42, 6.6, 7.03], [1.68, 4.42, 7.03], [-2.15, 8.05, 9.08], [-0.84, 5.87, 9.07], [-3.37, 5.87, 9.15], [-4.65, 8.09, 9.08], [-0.87, 7.34, 10.99], [-2.04, 5.21, 11.22], [-3.47, 7.32, 11.2], [5.48, 6.56, 0.84], [6.75, 4.4, 0.84], [4.21, 4.39, 0.78], [2.92, 6.58, 0.84], [1.68, 5.85, 2.92], [0.42, 8.04, 2.89], [2.94, 8.05, 2.89], [4.2, 5.85, 2.89], [2.94, 5.13, 4.96], [1.68, 7.33, 4.96], [4.21, 7.32, 4.95], [5.47, 5.13, 4.96], [4.21, 4.41, 7.01], [2.94, 6.6, 7.02], [5.46, 6.61, 7.02], [6.73, 4.41, 7.02], [2.91, 8.05, 9.09], [4.17, 5.85, 9.09], [1.66, 5.87, 9.14], [0.44, 8.05, 9.09], [4.22, 7.31, 11.0], [5.46, 5.1, 11.25], [2.88, 5.18, 11.22], [1.59, 7.25, 11.22], [-0.85, 1.51, 9.16]], "top_of_the_easiest_route_A": [[-1.68, 2.92, 19.83], [3.37, 0.01, 19.83], [0.84, 1.46, 19.83], [1.68, 2.92, 20.98], [1.68, 0.0, 21.09], [-0.84, 1.46, 21.1], [-4.21, 7.3, 19.83], [0.84, 4.39, 19.83], [-1.69, 5.84, 19.83], [-0.84, 7.3, 20.98], [-0.84, 4.38, 21.09], [-3.37, 5.84, 21.1], [0.85, 7.3, 19.83], [5.9, 4.39, 19.83], [3.37, 5.84, 19.83], [4.21, 7.3, 20.98], [4.21, 4.38, 21.09], [1.68, 5.84, 21.1], [1.68, 2.92, 22.86], [2.97, 0.68, 22.65], [0.45, 0.78, 22.65], [-0.9, 2.92, 22.65], [-0.84, 7.3, 22.86], [0.45, 5.06, 22.65], [-2.08, 5.16, 22.65], [-3.43, 7.3, 22.65], [4.21, 7.3, 22.86], [5.5, 5.06, 22.65], [2.98, 5.16, 22.65], [1.63, 7.3, 22.65], [1.7, 2.92, 12.83], [1.7, -0.02, 12.86], [-0.89, 1.48, 12.78], [-1.68, 2.93, 14.03], [3.39, 0.02, 14.01], [0.83, 1.47, 13.98], [1.69, 2.92, 15.5], [1.69, 0.0, 15.51], [-0.84, 1.46, 15.5], [3.37, 2.92, 16.92], [3.37, 0.0, 16.92], [0.84, 1.46, 16.92], [1.68, 2.92, 18.34], [1.68, 0.0, 18.34], [-0.84, 1.46, 18.34], [-0.85, 7.31, 12.88], [-0.85, 4.37, 12.77], [-3.34, 5.87, 12.79], [-4.21, 7.3, 14.01], [0.84, 4.38, 14.02], [-1.67, 5.83, 14.03], [-0.84, 7.3, 15.52], [-0.84, 4.38, 15.51], [-3.37, 5.84, 15.51], [0.84, 7.3, 16.93], [0.84, 4.38, 16.92], [-1.68, 5.84, 16.93], [-0.84, 7.3, 18.34], [-0.84, 4.38, 18.34], [-3.37, 5.84, 18.34], [4.21, 7.31, 12.87], [4.21, 4.39, 12.76], [1.67, 5.83, 12.79], [0.84, 7.29, 14.03], [5.9, 4.39, 14.01], [3.37, 5.84, 14.01], [4.21, 7.3, 15.51], [4.22, 4.38, 15.5], [1.69, 5.84, 15.51], [5.9, 7.3, 16.93], [5.9, 4.38, 16.92], [3.37, 5.84, 16.92], [4.21, 7.3, 18.34], [4.21, 4.38, 18.34], [1.69, 5.84, 18.34], [2.95, 2.17, 0.83], [4.22, 0.02, 0.84], [1.68, 0.0, 0.77], [0.39, 2.2, 0.83], [-0.86, 1.47, 2.9], [-2.12, 3.66, 2.88], [0.4, 3.66, 2.87], [1.67, 1.45, 2.86], [0.4, 0.73, 4.93], [-0.88, 2.94, 4.92], [1.67, 2.92, 4.91], [2.93, 0.73, 4.93], [1.66, -0.0, 6.95], [0.35, 2.21, 6.92], [2.98, 2.22, 6.93], [4.19, 0.01, 7.03], [0.33, 3.64, 9.02], [1.66, 1.57, 8.82], [-0.82, 1.43, 9.18], [-2.14, 3.66, 9.11], [1.62, 2.94, 10.93], [-1.0, 2.84, 11.23], [0.42, 6.55, 0.84], [1.69, 4.4, 0.84], [-0.85, 4.38, 0.77], [-2.14, 6.58, 0.84], [-3.39, 5.85, 2.9], [-4.64, 8.04, 2.87], [-2.12, 8.05, 2.88], [-0.86, 5.84, 2.88], [-2.13, 5.13, 4.96], [-3.37, 7.32, 4.93], [-0.86, 7.31, 4.96], [0.4, 5.11, 4.94], [-0.89, 4.4, 6.99], [-2.13, 6.58, 7.04], [0.4, 6.56, 7.02], [1.66, 4.37, 6.99], [-2.15, 8.02, 9.11], [-0.89, 5.83, 9.09], [-3.46, 5.8, 9.17], [-4.62, 8.04, 9.04], [-0.81, 7.32, 11.01], [0.29, 4.92, 11.16], [-2.18, 5.17, 11.23], [-3.48, 7.2, 11.21], [5.47, 6.55, 0.84], [6.75, 4.4, 0.84], [4.21, 4.38, 0.77], [2.92, 6.58, 0.84], [1.67, 5.84, 2.9], [0.42, 8.03, 2.88], [2.93, 8.03, 2.88], [4.2, 5.84, 2.89], [2.94, 5.11, 4.95], [1.67, 7.29, 4.95], [4.19, 7.31, 4.96], [5.47, 5.13, 4.96], [4.21, 4.4, 7.01], [2.93, 6.56, 7.02], [5.46, 6.58, 7.05], [6.72, 4.39, 7.04], [2.85, 8.03, 9.04], [4.23, 5.85, 9.12], [1.66, 5.76, 9.07], [0.42, 8.04, 9.07], [4.02, 7.45, 11.02], [5.55, 5.04, 11.23], [3.04, 5.04, 11.17], [1.58, 6.9, 11.16], [1.66, 0.5, 10.99]]}, "run_times": ["search for forms and paths on the learned potential PET-MAD, 14 runs (107 to 147 atoms): 2 to 3,417 s each on 8 vCPUs (AMD EPYC, Intel Xeon).", "search for forms and paths on the learned potential PET-MAD, 2 runs (146 to 148 atoms): 769 to 6,141 s each on 16 vCPUs (AMD EPYC).", "force constants on the learned potential PET-MAD, from which DFT's optimiser starts, 7 runs (146 to 147 atoms): 46 to 240 s each on 8 vCPUs (AMD EPYC, Intel Xeon).", "r²SCAN relaxations of forms, paths and saddles in the DFT code, 8 runs (146 to 147 atoms): 26 to 140 s each on one H100.", "r²SCAN single point, with a search for lower electronic states, in the DFT code, 15 runs (107 to 147 atoms): 38 to 83 s each on one H100.", "PBEsol stresses of the perfect crystal, for its lattice, in the DFT code (1 atoms): 4 s on 16 vCPUs (AMD EPYC).", "PBEsol single point, with a search for lower electronic states, in the DFT code, 8 runs (107 to 147 atoms): 23 to 33 s each on one H100.", "RPBE stresses of the perfect crystal, for its lattice, in the DFT code (1 atoms): 5 s on 16 vCPUs (AMD EPYC).", "RPBE single point, with a search for lower electronic states, in the DFT code, 8 runs (107 to 147 atoms): 25 to 39 s each on one H100.", "r²SCAN single point, with a search for lower electronic states, in the DFT code (147 atoms): 881 s on 16 vCPUs (AMD EPYC).", "PBEsol single point, with a search for lower electronic states, in the DFT code (147 atoms): 477 s on 16 vCPUs (AMD EPYC).", "RPBE single point, with a search for lower electronic states, in the DFT code (147 atoms): 590 s on 16 vCPUs (AMD EPYC).", "r²SCAN relaxations of forms, paths and saddles in the DFT code, 7 runs (107 to 108 atoms): 209 to 522 s each on 8 vCPUs (AMD EPYC 9755)."]}